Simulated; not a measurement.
{"formula": "PtAu2Zn7", "space_group": "P3m1", "property": "Bader charges", "method": {"name": "r²SCAN, with Bader's analysis of the density", "program": "our DFT code", "known_error": "In our tests on over 100 crystals, our DFT code's and VASP's mean charges of an element differed by 0.01 e in the median, and by about 0.3 e at most, in perchlorates, where our DFT code's match a calculation with all the electrons."}, "notes": ["Sites are numbered by element in the order of the structure's list, and are given only where an element's atoms differ by 0.05 e or more.", "A Bader charge is not an oxidation state: in a salt it's usually smaller, and in an alloy it also counts how the atoms share the space.", "Our own script averages the atoms' charges, and gives any maximum of the density on a bond between two like atoms of a non-metal or metalloid to those atoms.", "Electrons between the atoms, as in an electride, count as an atom's unless the density has a maximum there.", "The values leave out spin–orbit coupling."], "values": {"mean_charges_e": {"Pt": -1.22, "Au": -0.98, "Zn": 0.45}, "charges_of_unlike_sites_e": {"Zn1": 0.5, "Zn2": 0.41, "Zn3": 0.46, "Zn4": 0.45, "Zn5": 0.39, "Zn6": 0.51, "Zn7": 0.47}, "mean_basin_volumes_Å3": {"Pt": 21.7, "Au": 24.0, "Zn": 13.7}}, "structure": {"cell": {"a": 4.285, "c": 10.422}, "sites": [["Pt", "1a", 0, 0, 0], ["Au", "1b", "1/3", "2/3", 0.3485], ["Au", "1c", "2/3", "1/3", 0.6877], ["Zn", "1a", 0, 0, 0.2491], ["Zn", "1a", 0, 0, 0.7513], ["Zn", "1b", "1/3", "2/3", 0.1048], ["Zn", "1b", "1/3", "2/3", 0.5936], ["Zn", "1b", "1/3", "2/3", 0.8565], ["Zn", "1c", "2/3", "1/3", 0.4343], ["Zn", "1c", "2/3", "1/3", 0.9712]], "relaxed_in": "r²SCAN", "starting_structure": "a calculated one from the Alexandria database"}, "ground_state": {"method": "r²SCAN", "program": "our DFT code", "energy_above_hull_meV_per_atom": 50, "magnetic_order": "none"}, "run_times": {"this_property": ["Our DFT code, r²SCAN single point with Bader charges (10 atoms, 576 k-points): 38 s on 4 vCPUs (AMD EPYC)."]}}